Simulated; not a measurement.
{"formula": "LiEuPSe4", "space_group": "Ama2", "property": "relaxed structure and ground state", "method": {"name": "r²SCAN", "program": "ABINIT 10.8.3", "in_general": "The crystal is relaxed with density functional theory in ABINIT, a plane-wave PAW code, using r²SCAN, a meta-GGA functional, with spin. DFT starts from a learned potential's guess (PET-MAD or PET-OMat) where that lies near the starting structure, and from the starting structure too where the guess goes far. A few collinear magnetic orders are tried wherever a moment survives, and the relaxation keeps the starting symmetry unless such an order lowers it. All this is at 0 K, for perfectly ordered crystals, without zero-point energy, spin–orbit coupling, a Hubbard U or long-range dispersion forces. ABINIT's PAW files are the JTH set, which was made with PBE.", "caveats": ["r²SCAN can make the volume of a compound of divalent Eu 5% too small. It also binds trivalent Eu too weakly, by about 0.6 eV for each Eu atom beyond its usual error, in our test against measurement."]}, "notes": ["r²SCAN can make the volume of a compound of divalent Eu 5% too small. It also binds trivalent Eu too weakly, by about 0.6 eV for each Eu atom beyond its usual error, in our test against measurement."], "caution": "Some of these results are doubtful; see the notes after them.", "values": {"volume_Å3_per_atom": 25.72, "density_g_per_cm3": 4.67, "band_gap_eV": 0.1, "least_direct_gap_eV": 0.18, "magnetic_order": "antiferromagnetic", "net_spin_moment_μB_per_formula_unit": 0.0, "largest_atomic_spin_moment_μB": 6.78}, "structure": {"cell": {"a": 9.789, "b": 9.9, "c": 7.43}, "sites": [["Li", "4a", 0, 0, 0], ["Eu", "4a", 0, 0, 0.4732], ["P", "4b", 0.25, 0.21, 0.9862], ["Se", "4b", 0.25, 0.025, 0.1626], ["Se", "4b", 0.25, 0.3928, 0.1586], ["Se", "8c", 0.0596, 0.2094, 0.8215]], "relaxed_in": "r²SCAN", "starting_structure": "a calculated one from the Materials Project", "before_relaxation": {"space_group": "Ama2", "cell": {"a": 9.713, "b": 10.012, "c": 7.593}, "sites": [["Li", "4a", 0, 0, 0], ["Eu", "4a", 0, 0, 0.4746], ["P", "4b", 0.25, 0.2159, 0.9989], ["Se", "4b", 0.25, 0.0291, 0.1695], ["Se", "4b", 0.25, 0.3995, 0.1691], ["Se", "8c", 0.0569, 0.213, 0.8348]]}}, "notes_on_the_results": {"notes": ["Relaxed LiEuPSe₄: space group Ama2, 14 atoms in the primitive cell, 25.72 Å³ per atom, 4.67 g/cm³", "Neighbours: Li has 4 Se (2 at 2.53 and 2 at 2.74 Å) and 1 Eu at 3.52 Å [LiSe₄, with angles of 87, 117, 121 and 128°]. Eu has 8 Se (2 at 3.00, 2 at 3.14 and 4 at 3.37 Å) and 1 Li at 3.52 Å. P has 4 Se (1 at 2.22, 2 at 2.23 and 1 at 2.25 Å). Se1 has 1 P at 2.25 Å, 2 Li at 2.74 Å and 2 Eu at 3.37 Å. Se2 has 1 P at 2.22 Å and 2 Eu at 3.00 Å. Se3 has 1 P at 2.23 Å, 1 Li at 2.53 Å and 2 Eu at 3.14 and 3.37 Å. The shortest Eu–P distance is 3.77 Å.", "Magnetism: antiferromagnetic, with no net moment. Spins are opposed in all of the Eu–Eu pairs at 4.89 Å and in none at 6.19 Å. The spins form alternating (100) layers, 4.9 Å apart. The pairs that Se bridges at over 140° are Eu–Se–Eu at 6.19 Å (144°), all parallel. The moments within atomic spheres, whose radii are about 0.4 of each atom's shortest bond and so grow with it, are Eu ±6.78 μB.", "This is the lowest state found from eight collinear starts (one more did not converge). On the structure relaxed from parallel spins, rougher runs with fewer k-points give the states these energies in meV per Eu, by the share of Eu–Eu pairs that are opposed: this order (all at 4.89 Å and none at 6.19 Å), −3.4; parallel, 0; half at 4.89 Å and half at 6.19 Å, +0.4; none at 4.89 Å and half at 6.19 Å, +1.0; half at 4.89 Å and all at 6.19 Å, +1.3. With the full k-points, and relaxed only where that promised a gain, this state lies 3.7 meV per Eu below parallel spins. Relaxing this order promised next to no gain, so its structure is the one to which the parallel start relaxed. The list leaves out further states, from +1.9 up.", "Band gap (r²SCAN): 0.10 eV, indirect, from a point near k = (0.5, 0.05, 0.29) to the zone-boundary point k = (0, 1, 0). The least direct gap is 0.18 eV, at the zone-boundary point k = (0, 1, 0). But r²SCAN puts europium's filled 4f states too high, so the real gap may be much wider. Here k is in the reciprocal axes of the conventional cell."], "on_the_method": {"caveats": ["The least direct gap is 0.18 eV, at the zone-boundary point k = (0, 1, 0). But r²SCAN puts europium's filled 4f states too high, so the real gap may be much wider."]}}, "run_times": {"this_calculation": ["ABINIT, r²SCAN single point, 14 runs (spin-polarised): from 8.2 min (14 atoms, 16 k-points, light settings) to 6.9 h (28 atoms, 48 k-points, light settings) on 16 vCPUs, summing to 41 h.", "The learned potential PET-OMat, finite-difference Hessian to precondition DFT's relaxation (14 atoms): 11 s on 4 vCPUs (Intel Xeon).", "ABINIT, r²SCAN relaxation (14 atoms, 63 k-points, spin-polarised, 4 steps): 44 min on 16 vCPUs (Intel Xeon).", "ABINIT, r²SCAN single point, unfinished (28 atoms, 50 k-points, spin-polarised, light settings): 8.0 h on 16 vCPUs (AMD EPYC).", "ABINIT, r²SCAN single point with band energies (14 atoms, 63 k-points, bands at 165 k-points, spin-polarised): 2.1 h on 16 vCPUs (AMD EPYC).", "Together these used 836 vCPU-hours."]}}